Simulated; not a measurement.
{"formula": "La4Ag3In", "space_group": "R-3m", "property": "relaxed structure and formation energy", "method": {"name": "r²SCAN", "program": "dft", "known_error": "On alloys and other crystals with few anions or none in our tests, it missed measured formation enthalpies by 0.05 eV per atom and volumes by 1.5% on average. Its competing phases and elements may have used one too. Put on one zero, their energies agreed within 0.13 meV per atom in nine of ten, but about one magnetic run in fifty ended in another state."}, "notes": ["A learned potential took the relaxation's first steps, and DFT finished it. No distortion of lower symmetry was looked for, except any that an order of spins or orbitals brings, so the crystal may be unstable against one.", "The hull is built from a list of measured and predicted phases of these elements, in the same method. Most of those were relaxed by a learned potential and then loosely by DFT, which in a few left the potential's cell as it was.", "In our tests the cohesive energies of 22 transition metals missed by 0.4 eV per atom on average, and a compound carries its elements' errors in proportion.", "The states at the Fermi level are averaged over about 0.1 eV.", "A label such as La1 counts that element's sites, in the structure's order.", "The formation energy is relative to double hcp La, fcc Ag and tetragonal In.", "Our list of phases has no other structure of this formula, so none was compared."], "values": {"formation_energy_eV_per_atom": -0.357, "energy_above_hull_meV_per_atom": 12, "cohesive_energy_eV_per_atom": 3.7, "band_gap_eV": 0.0, "states_at_fermi_level_per_eV_per_atom": 0.86, "unenhanced_sommerfeld_coefficient_mJ_per_K2_per_mol_of_atoms": 2.04, "density_g_per_cm3": 7.21, "volume_Å3_per_atom": 28.62, "magnetic_order": "none", "dimensions_of_bonding": 3, "is_polar": false, "nearest_neighbours_Å": {"La–Ag": 3.22, "La–In": 3.38}, "neighbours": {"La1": "5 Ag (1 at 3.22, 3 at 3.27 and 1 at 3.33 Å), 3 In at 3.38 Å and 6 La (3 at 3.84 and 3 at 3.99 Å)", "La2": "7 Ag (3 at 3.31, 1 at 3.37 and 3 at 3.41 Å), 1 In at 3.42 Å and 6 La (3 at 3.76 and 3 at 3.84 Å)", "Ag1": "8 La (2 at 3.22 and 6 at 3.31 Å) [cube]", "Ag2": "8 La at 3.27 to 3.41 Å", "In": "8 La (6 at 3.38 and 2 at 3.42 Å)"}, "shortest_distances_of_other_pairs_Å": {"Ag–In": 3.78, "Ag–Ag": 3.93}, "lowest_mixture_of_other_formulas": [{"formula": "LaAg", "space_group": "Pnma", "share_of_atoms": 0.417, "formation_energy_eV_per_atom": -0.268, "structure_is_by_analogy": true}, {"formula": "La5In3", "space_group": "I4/mcm", "share_of_atoms": 0.333, "formation_energy_eV_per_atom": -0.547, "structure_is_by_analogy": true}, {"formula": "LaAg2", "space_group": "Imma", "share_of_atoms": 0.25, "formation_energy_eV_per_atom": -0.3, "structure_is_from": "the Materials Project"}], "energy_above_that_mixture_meV_per_atom": 12}, "structure": {"cell": {"a": 5.452, "c": 26.689}, "sites": [["La", "6c", 0, 0, 0.1208], ["La", "6c", 0, 0, 0.3719], ["Ag", "3a", 0, 0, 0], ["Ag", "6c", 0, 0, 0.2454], ["In", "3b", 0, 0, 0.5]], "relaxed_in": "r²SCAN", "before_relaxation": {"source": "a calculated one from the Alexandria database", "space_group": "R-3m", "cell": {"a": 5.46, "c": 26.745}, "sites": [["La", "6c", 0, 0, 0.121], ["La", "6c", 0, 0, 0.3721], ["Ag", "3a", 0, 0, 0], ["Ag", "6c", 0, 0, 0.2451], ["In", "3b", 0, 0, 0.5]]}}, "notes_on_the_results": {"notes": ["The relaxed crystal is itself among the listed phases, one from Alexandria.", "No lower state came from starting with parallel or opposed spins."]}, "run_times": {"relaxation_and_ground_state": ["The learned potential PET-MAD, first guess at the structure, which DFT may not use (8 atoms): 12 s on 4 vCPUs (AMD EPYC).", "r²SCAN single point, 9 runs (8 atoms): from 11 s (196 k-points, light settings) to 32 s (196 k-points, spin-polarised, light settings) on 4 vCPUs (AMD EPYC), summing to 3.3 min.", "r²SCAN single point, 2 runs (16 atoms, 98 k-points, spin-polarised, light settings): 15 to 18 s each on 16 vCPUs (AMD EPYC).", "r²SCAN relaxation (8 atoms, 196 k-points, 4 steps): 7 s on 16 vCPUs (AMD EPYC).", "r²SCAN single point with band energies (8 atoms, 196 k-points, bands at 98 k-points): 18 s on 4 vCPUs (AMD EPYC).", "Together these used 26 vCPU-minutes."]}}